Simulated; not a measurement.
{"formula": "Mg4Se3S", "space_group": "Pmn2_1", "property": "quasiparticle band gap", "method": {"name": "G₀W₀ from r²SCAN, without phonons or spin–orbit coupling, but for the values that name the coupling", "program": "dft", "known_error": "In our tests on 44 semiconductors without heavy atoms, none an oxide, G₀W₀ from r²SCAN missed the measured band gap by 0.15 eV on average, and was more often too wide."}, "notes": ["For the gap with spin–orbit coupling, each band edge is moved as the coupling moves it in r²SCAN.", "Excitons absorb light below this gap: by some tens of meV in a covalent semiconductor, by up to several tenths of an eV in an oxide, and by 1 to 4 eV where molecular ions or separate groups, such as NO₂⁻ or VO₄³⁻, hold them.", "The DFT code gives the quasiparticle levels, and our own scripts extrapolate them in plane waves and k-points and interpolate them onto a denser mesh of k-points."], "caution": "The crystal's structure or ground state is in some doubt; see the notes after the results.", "structure": {"cell": {"a": 8.323, "b": 7.207, "c": 6.699}, "sites": [["Mg", "2a", 0, 0.1541, 0], ["Mg", "2a", 0, 0.8302, 0.4823], ["Mg", "4b", 0.2429, 0.6712, 0.0006], ["Se", "2a", 0, 0.163, 0.6161], ["Se", "4b", 0.2492, 0.3322, 0.1167], ["S", "2a", 0, 0.8316, 0.1162]], "relaxed_in": "r²SCAN+rVV10", "starting_structure": "a calculated one from the Alexandria database"}, "values": {"band_gap_eV": 4.85, "gap_type": "direct", "valence_top_at": "Γ", "conduction_bottom_at": "Γ", "least_direct_gap_eV": 4.85, "numerical_error_eV": 0.06, "quasiparticle_weight_at_valence_top": 0.79, "quasiparticle_weight_at_conduction_bottom": 0.83, "gap_between_the_same_states_in_r²SCAN_eV": 3.56, "gap_between_the_same_states_with_bare_exchange_eV": 9.7, "band_gap_with_spin_orbit_eV": 4.76, "least_direct_gap_with_spin_orbit_eV": 4.76}, "ground_state": {"method": "r²SCAN+rVV10", "program": "dft", "energy_above_hull_meV_per_atom": 29, "band_gap_eV": 3.49, "magnetic_order": "none"}, "notes_on_the_results": {"notes": ["G₀W₀ starts from r²SCAN without rVV10, whose gap on this structure is 3.56 eV.", "On 16 k-points, with the screening and the empty bands cut off at 100 eV, G₀W₀'s gap is an unconverged 4.65 eV. Extrapolating the mesh, from 8 and 16 points, changes that by +0.01 eV. Extrapolating the basis, by runs with harder PAW files and cutoffs of up to 260 eV on a coarser mesh, and by a remainder that is fitted to higher cutoffs in small cells, changes it by +0.18 eV. The numerical error is about ±0.06 eV, mostly from the basis.", "The remaining notes are on the crystal's structure and ground state.", "Learned potentials relaxed some other structures of this formula and put them higher, and DFT didn't calculate them, so one may still be lower."]}, "run_times": {"this_property": ["G₀W₀@r²SCAN quasiparticle energies with their ground state, 3 runs (16 atoms): from 28 s (2 k-points, 1,006 bands, 100 eV screening cutoff) to 89 s (8 k-points, 1,006 bands, 100 eV screening cutoff) on 4 vCPUs (AMD EPYC), summing to 2.5 min.", "G₀W₀@r²SCAN quasiparticle energies with their ground state, 2 runs (16 atoms): 29 s (2 k-points, 2,028 bands, 165 eV screening cutoff) and 71 s (16 k-points, 1,006 bands, 100 eV screening cutoff) on 16 vCPUs (AMD EPYC).", "G₀W₀@r²SCAN quasiparticle energies with their ground state (16 atoms, 2 k-points, 3,919 bands, 260 eV screening cutoff): 45 s on 60 vCPUs (Intel Xeon).", "r²SCAN+rVV10 single point with band energies (16 atoms, 24 k-points, bands at 2 k-points): 11 s on 4 vCPUs (Intel Xeon).", "r²SCAN single point, 2 runs (16 atoms): 16 s (24 k-points) and 39 s (96 k-points) on 4 vCPUs (AMD EPYC).", "r²SCAN single point with band energies (16 atoms, 24 k-points, bands at 72 k-points): 21 s on 16 vCPUs (AMD EPYC).", "r²SCAN single point with band energies, 2 runs (16 atoms, 24 k-points): 16 s (bands at 5 k-points) and 19 s (bands at 9 k-points) on 4 vCPUs (AMD EPYC).", "r²SCAN+SOC single point with band energies (16 atoms, 24 k-points, with a search for the band edges over many further k-points): 21 s on 16 vCPUs (AMD EPYC).", "Together these used 1.7 vCPU-hours."]}}